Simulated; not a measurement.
{"material": "amorphous Si₀.₈B₀.₂O₁.₉ on InGaAs₂", "family": "amorphous insulators on silicon, germanium and other cubic channels", "design": {"channel": "InGaAs2", "host": "Si", "guest": "B", "share": 0.2, "nitrogen": 0}, "what": "one periodic stack of amorphous Si₀.₈B₀.₂O₁.₉ and InGaAs₂(001), with two interfaces", "formula": "Ga24In24As40B12O126Si48", "method": "A stack is periodic, with two abrupt interfaces on InGaAs₂(001), and has no native oxide, interlayer, hydrogen or fixed charge. Both of the channel's faces end in Ga and In. The insulator has just enough extra anions to take the electrons of the faces' cut bonds. The channel is an unstrained, ordered cell of eight atoms, and not a random alloy. The insulator was melted and quenched between the faces by the learned potential PET-MAD, with every mass set to 25 u, under restraints that keep the channel whole, its back bonds free of anions, the anions apart and the film unpolarised. Then r²SCAN relaxed it for up to about eight steps at one k-point, with the channel's inner planes held, and lined up the two sides by the potentials at their atoms. The insulator's edges are medians over 6 cells of the glass alone, which PET-MAD quenched and r²SCAN relaxed. They are from PBE0 with 1/ε∞ of exact exchange, in one snapshot of PET-MAD's zero-point and 300 K vibrations. The channel's edges are HSE06's at r²SCAN's lattice, with the valence edge raised as spin–orbit coupling raises r²SCAN's. The code is our DFT code, but for the channel's lattice and spin–orbit shift and the glass's ε∞, which are VASP's.", "check_against_measurements": {"summary": "This method failed its check, against internal photoemission from one group on 12 channels and photoemission from seven groups on silicon. Between channels, a change in the insulator's conduction edge over the channel's valence edge was 0.68 eV off (root mean square), where 0.5 was allowed and predicting no change gives 0.70. A change of insulator was 0.69 eV off for electrons, against 0.64, and 0.87 for holes, against 0.92. Without silica, both were about twice as far off as predicting no change. Against internal photoemission, the conduction edges of insulators other than silica lay 0.5 eV too low on silicon, on average, and 0.5 eV too high on germanium. Barriers for holes were 0.7 eV too high on average, and Al₂O₃'s and HfO₂'s on silicon 0.9 to 2.3 eV too high. Nine of the alloy channels weren't compared, SiGe among them. The channel's gap, which the barrier for electrons subtracts, is unchecked, as are the density, the permittivity and the bonds.", "properties": {}}, "caveats": ["The potential feels no long-range field, and it sets where the ions near the interface end up, and so the interface's dipole. Melting eight pairs again in r²SCAN moved their mean barriers by up to 0.7 eV, and the standard errors leave that out.", "A stack has a gap if r²SCAN gives it over 0.3 eV at its one k-point. The others are averaged in, and the mean is unsound if they are the majority.", "By our own rule, a cell is partly crystallised if its cations' strongest Bragg peak is over half a perfect crystal's. Glassy ones have 0.15 to 0.4 of it, and some lie between.", "The hybrid's gaps of these glasses can miss those of real films by about 2 eV either way. Silica's is 9.9 eV against a measured 8.9 (Afanas'ev and Stesmans, 2000)."], "this_stack": {"electron_barrier_ev": 4.749, "hole_barrier_ev": 4.85, "r2scan_gap_at_one_k_point_ev": 1.611}, "mean_of_all_stacks": {"electron_barrier_ev": 4.721, "hole_barrier_ev": 4.878, "percent_with_a_gap": 90.0}, "partly_crystallised": false, "strongest_bragg_peak_of_the_cations": 0.145, "mean_atom_of_the_channel_faces": {"bonds_to_insulator_anions": 2.0, "bonds_to_insulator_cations": 0.125, "bonds_along_the_face": 0.0, "share_with_under_four_bonds": 0.0}, "largest_force_left_ev_angstrom": 0.118, "quench_ps": 13.8, "structure_from_learned_potential": {"lattice_angstrom": [[11.782, 0.0, 0.0], [0.0, 11.782, 0.0], [0.0, 0.0, 35.149]], "sites_fractional": [["Ga", 0.9756, 0.984, 0.4096], ["In", 0.2703, 0.2744, 0.4151], ["Ga", 0.0044, 0.485, 0.4148], ["In", 0.2523, 0.7614, 0.4174], ["Ga", 0.4685, 0.9734, 0.4211], ["In", 0.7592, 0.2757, 0.418], ["Ga", 0.4653, 0.5195, 0.4158], ["In", 0.7669, 0.7451, 0.422], ["As", 0.1132, 0.3623, 0.3728], ["As", 0.396, 0.1312, 0.3784], ["As", 0.104, 0.865, 0.3736], ["As", 0.3729, 0.6372, 0.3704], ["As", 0.6022, 0.3844, 0.3809], ["As", 0.873, 0.1308, 0.3755], ["As", 0.6146, 0.8662, 0.3826], ["As", 0.8925, 0.623, 0.3768], ["Ga", 0.9962, 0.2436, 0.3325], ["In", 0.2523, 0.0016, 0.3388], ["Ga", 0.9964, 0.7439, 0.3325], ["In", 0.2445, 0.4961, 0.3336], ["Ga", 0.5025, 0.2526, 0.3353], ["In", 0.7407, 0.9932, 0.3365], ["Ga", 0.5043, 0.7553, 0.3345], ["In", 0.7479, 0.5013, 0.3368], ["As", 0.1151, 0.125, 0.2933], ["As", 0.385, 0.375, 0.2933], ["As", 0.1151, 0.625, 0.2933], ["As", 0.385, 0.875, 0.2933], ["As", 0.6151, 0.125, 0.2933], ["As", 0.885, 0.375, 0.2933], ["As", 0.6151, 0.625, 0.2933], ["As", 0.885, 0.875, 0.2933], ["Ga", 0.0, 0.0, 0.2514], ["In", 0.25, 0.25, 0.2514], ["Ga", 0.0, 0.5, 0.2514], ["In", 0.25, 0.75, 0.2514], ["Ga", 0.5, 0.0, 0.2514], ["In", 0.75, 0.25, 0.2514], ["Ga", 0.5, 0.5, 0.2514], ["In", 0.75, 0.75, 0.2514], ["As", 0.1151, 0.375, 0.2095], ["As", 0.385, 0.125, 0.2095], ["As", 0.1151, 0.875, 0.2095], ["As", 0.385, 0.625, 0.2095], ["As", 0.6151, 0.375, 0.2095], ["As", 0.885, 0.125, 0.2095], ["As", 0.6151, 0.875, 0.2095], ["As", 0.885, 0.625, 0.2095], ["Ga", 0.0, 0.25, 0.1676], ["In", 0.25, 0.0, 0.1676], ["Ga", 0.0, 0.75, 0.1676], ["In", 0.25, 0.5, 0.1676], ["Ga", 0.5, 0.25, 0.1676], ["In", 0.75, 0.0, 0.1676], ["Ga", 0.5, 0.75, 0.1676], ["In", 0.75, 0.5, 0.1676], ["As", 0.1151, 0.125, 0.1257], ["As", 0.385, 0.375, 0.1257], ["As", 0.1151, 0.625, 0.1257], ["As", 0.385, 0.875, 0.1257], ["As", 0.6151, 0.125, 0.1257], ["As", 0.885, 0.375, 0.1257], ["As", 0.6151, 0.625, 0.1257], ["As", 0.885, 0.875, 0.1257], ["Ga", 0.0002, 0.0047, 0.0835], ["In", 0.2484, 0.2492, 0.0813], ["Ga", 0.0046, 0.5, 0.0824], ["In", 0.2614, 0.7362, 0.0851], ["Ga", 0.5099, 0.9974, 0.0842], ["In", 0.7482, 0.2499, 0.085], ["Ga", 0.5029, 0.5012, 0.0854], ["In", 0.7521, 0.7495, 0.0847], ["As", 0.1187, 0.3785, 0.0374], ["As", 0.4033, 0.1283, 0.0442], ["As", 0.1374, 0.8789, 0.0479], ["As", 0.4003, 0.6227, 0.0416], ["As", 0.6184, 0.3807, 0.0437], ["As", 0.8801, 0.1356, 0.0406], ["As", 0.6402, 0.8907, 0.0412], ["As", 0.9009, 0.645, 0.0432], ["Ga", 0.9862, 0.2656, 0.9957], ["In", 0.2932, 0.9819, 0.0056], ["Ga", 0.007, 0.8071, 0.0025], ["In", 0.2764, 0.4894, 0.9975], ["Ga", 0.4846, 0.2763, 0.002], ["In", 0.776, 0.0076, 0.9897], ["Ga", 0.5283, 0.7544, 0.0066], ["In", 0.7733, 0.4994, 0.0109], ["Si", 0.7679, 0.788, 0.7591], ["O", 0.4453, 0.85, 0.7345], ["O", 0.3251, 0.4576, 0.4347], ["O", 0.696, 0.0706, 0.5661], ["O", 0.4225, 0.8541, 0.9811], ["O", 0.6002, 0.8472, 0.6881], ["O", 0.722, 0.9837, 0.9363], ["O", 0.008, 0.6438, 0.537], ["Si", 0.7956, 0.2679, 0.8793], ["Si", 0.0446, 0.038, 0.9582], ["Si", 0.4445, 0.9436, 0.5055], ["O", 0.6246, 0.9023, 0.6106], ["O", 0.5503, 0.8491, 0.917], ["O", 0.7867, 0.1417, 0.6981], ["O", 0.4326, 0.8636, 0.6426], ["O", 0.9833, 0.1621, 0.9565], ["O", 0.9445, 0.9554, 0.668], ["O", 0.416, 0.5812, 0.9291], ["O", 0.1106, 0.0317, 0.6251], ["O", 0.2526, 0.2098, 0.7018], ["O", 0.7102, 0.9149, 0.8632], ["O", 0.7266, 0.4878, 0.7099], ["B", 0.6253, 0.1089, 0.7727], ["Si", 0.2698, 0.971, 0.8306], ["O", 0.2249, 0.2568, 0.5423], ["O", 0.8895, 0.5448, 0.6629], ["O", 0.5763, 0.2225, 0.9643], ["O", 0.2322, 0.4464, 0.5018], ["O", 0.2823, 0.1725, 0.6335], ["O", 0.6112, 0.4515, 0.4963], ["O", 0.1568, 0.5941, 0.7162], ["B", 0.1148, 0.2278, 0.5505], ["O", 0.2718, 0.7773, 0.5424], ["O", 0.7757, 0.3102, 0.8361], ["O", 0.4978, 0.4213, 0.5601], ["B", 0.9478, 0.7144, 0.5143], ["O", 0.185, 0.896, 0.8575], ["O", 0.5488, 0.4052, 0.9197], ["O", 0.754, 0.3825, 0.643], ["Si", 0.9778, 0.5871, 0.5779], ["Si", 0.4282, 0.535, 0.5695], ["O", 0.2796, 0.7616, 0.6858], ["Si", 0.647, 0.1339, 0.6938], ["O", 0.7801, 0.6496, 0.7591], ["O", 0.9329, 0.3702, 0.5076], ["Si", 0.6418, 0.9479, 0.9018], ["O", 0.225, 0.6172, 0.962], ["B", 0.725, 0.747, 0.5267], ["O", 0.4113, 0.682, 0.7821], ["Si", 0.2782, 0.3131, 0.5041], ["Si", 0.8823, 0.4596, 0.9341], ["Si", 0.4233, 0.868, 0.9345], ["Si", 0.9275, 0.0926, 0.8411], ["O", 0.7059, 0.4415, 0.7816], ["O", 0.071, 0.1241, 0.5413], ["Si", 0.7309, 0.9572, 0.8196], ["O", 0.1082, 0.9156, 0.5511], ["Si", 0.1448, 0.1865, 0.8062], ["Si", 0.2244, 0.5685, 0.6171], ["O", 0.7979, 0.257, 0.4738], ["O", 0.0586, 0.79, 0.7022], ["O", 0.2003, 0.061, 0.8044], ["O", 0.5668, 0.5942, 0.7493], ["O", 0.7108, 0.8461, 0.546], ["O", 0.9029, 0.391, 0.44], ["O", 0.8327, 0.7186, 0.5157], ["Si", 0.2461, 0.0368, 0.6268], ["O", 0.3505, 0.0507, 0.8569], ["B", 0.2067, 0.3644, 0.8537], ["O", 0.2797, 0.0232, 0.6728], ["O", 0.347, 0.8898, 0.8038], ["O", 0.2113, 0.5055, 0.658], ["O", 0.5472, 0.4468, 0.6426], ["O", 0.4614, 0.4907, 0.7934], ["Si", 0.9076, 0.2053, 0.6882], ["O", 0.9114, 0.3977, 0.975], ["O", 0.8933, 0.3401, 0.6961], ["O", 0.6379, 0.6767, 0.5156], ["O", 0.8875, 0.6671, 0.6003], ["O", 0.3837, 0.9998, 0.928], ["Si", 0.9207, 0.347, 0.5532], ["O", 0.2063, 0.2584, 0.8402], ["O", 0.3149, 0.9801, 0.5181], ["Si", 0.6262, 0.3332, 0.6416], ["O", 0.6356, 0.8155, 0.7517], ["O", 0.9345, 0.1637, 0.6448], ["O", 0.4709, 0.6513, 0.6643], ["O", 0.0727, 0.9754, 0.9182], ["O", 0.854, 0.7607, 0.6656], ["Si", 0.005, 0.0074, 0.551], ["O", 0.6126, 0.2515, 0.5307], ["Si", 0.6719, 0.3325, 0.8072], ["B", 0.2159, 0.5077, 0.8721], ["O", 0.9191, 0.9698, 0.517], ["Si", 0.9769, 0.0376, 0.6326], ["Si", 0.3712, 0.7434, 0.6528], ["O", 0.4046, 0.6032, 0.5303], ["O", 0.435, 0.8075, 0.4942], ["O", 0.0047, 0.781, 0.4885], ["B", 0.1666, 0.4983, 0.6941], ["Si", 0.2352, 0.5238, 0.464], ["Si", 0.5354, 0.3607, 0.521], ["O", 0.6208, 0.6106, 0.9021], ["Si", 0.7016, 0.6477, 0.937], ["O", 0.9532, 0.9484, 0.9808], ["O", 0.8209, 0.0603, 0.815], ["O", 0.2363, 0.4026, 0.8902], ["O", 0.4433, 0.2138, 0.9028], ["B", 0.4787, 0.5918, 0.7748], ["O", 0.677, 0.2379, 0.8991], ["O", 0.0076, 0.7766, 0.8885], ["Si", 0.3599, 0.8032, 0.768], ["O", 0.6244, 0.2523, 0.6045], ["Si", 0.6952, 0.5425, 0.7506], ["O", 0.909, 0.4691, 0.5735], ["O", 0.2294, 0.6127, 0.8856], ["O", 0.5583, 0.0443, 0.8851], ["Si", 0.8267, 0.6504, 0.6412], ["O", 0.2293, 0.7801, 0.754], ["Si", 0.5115, 0.5251, 0.9026], ["O", 0.2768, 0.6586, 0.4738], ["B", 0.2771, 0.1421, 0.6721], ["Si", 0.0637, 0.9013, 0.8797], ["B", 0.8783, 0.3387, 0.4752], ["O", 0.0443, 0.304, 0.5676], ["O", 0.562, 0.3656, 0.8333], ["O", 0.2906, 0.9626, 0.5915], ["O", 0.5127, 0.6135, 0.5945], ["O", 0.0269, 0.1865, 0.7115], ["O", 0.7845, 0.8439, 0.8006], ["O", 0.958, 0.5611, 0.9161], ["O", 0.0473, 0.9883, 0.4558], ["O", 0.3287, 0.7816, 0.9184], ["O", 0.1573, 0.255, 0.7671], ["O", 0.6903, 0.6281, 0.6395], ["O", 0.7354, 0.6011, 0.4534], ["O", 0.7641, 0.5244, 0.9498], ["O", 0.5874, 0.0482, 0.663], ["O", 0.133, 0.3958, 0.7089], ["O", 0.8162, 0.2631, 0.5633], ["O", 0.5184, 0.9557, 0.5443], ["Si", 0.3499, 0.7132, 0.511], ["B", 0.5582, 0.8383, 0.7245], ["Si", 0.6267, 0.5831, 0.4806], ["O", 0.0089, 0.7242, 0.961], ["Si", 0.2953, 0.6481, 0.9248], ["O", 0.289, 0.6915, 0.6197], ["O", 0.8805, 0.1604, 0.8781], ["Si", 0.6893, 0.2082, 0.5661], ["O", 0.1621, 0.0574, 0.9795], ["O", 0.8593, 0.3692, 0.9017], ["Si", 0.6378, 0.945, 0.5668], ["O", 0.3693, 0.3542, 0.983], ["O", 0.8603, 0.8489, 0.7314], ["O", 0.5139, 0.6053, 0.4551], ["O", 0.2292, 0.2429, 0.4688], ["O", 0.6024, 0.258, 0.6797], ["O", 0.3104, 0.4978, 0.5899], ["O", 0.4172, 0.318, 0.5016], ["Si", 0.1396, 0.2638, 0.7216], ["Si", 0.9329, 0.8384, 0.6923], ["O", 0.3311, 0.91, 0.4211], ["O", 0.8627, 0.8913, 0.4428], ["O", 0.9303, 0.0066, 0.5901], ["O", 0.6241, 0.0175, 0.7974], ["O", 0.8085, 0.7253, 0.9235], ["O", 0.0984, 0.5777, 0.5995], ["O", 0.4602, 0.5189, 0.8599], ["B", 0.493, 0.4579, 0.8288], ["Si", 0.4291, 0.0807, 0.8926], ["Si", 0.559, 0.9173, 0.6509], ["Si", 0.178, 0.7308, 0.7144], ["Si", 0.5598, 0.5838, 0.6367], ["Si", 0.9476, 0.7006, 0.9216], ["O", 0.6441, 0.2194, 0.7834], ["O", 0.1166, 0.5499, 0.4434], ["O", 0.9813, 0.9721, 0.8522], ["O", 0.6026, 0.0897, 0.7349], ["O", 0.6359, 0.6826, 0.9754], ["Si", 0.5598, 0.2684, 0.9213], ["O", 0.1823, 0.469, 0.8361], ["Si", 0.2451, 0.9113, 0.5508], ["O", 0.0128, 0.1729, 0.8176], ["Si", 0.9579, 0.9078, 0.4778], ["Si", 0.8163, 0.4396, 0.679], ["O", 0.5015, 0.0099, 0.4704]]}, "structure_after_r2scan": {"lattice_angstrom": [[11.782, 0.0, 0.0], [0.0, 11.782, 0.0], [0.0, 0.0, 35.149]], "sites_fractional": [["Ga", 0.972, 0.9811, 0.4096], ["In", 0.2662, 0.2718, 0.4153], ["Ga", 0.9987, 0.4808, 0.415], ["In", 0.2493, 0.7591, 0.4172], ["Ga", 0.4655, 0.9723, 0.4214], ["In", 0.7554, 0.2726, 0.4168], ["Ga", 0.4606, 0.5164, 0.4159], ["In", 0.7626, 0.7398, 0.4235], ["As", 0.1095, 0.3598, 0.373], ["As", 0.3948, 0.1315, 0.3788], ["As", 0.1008, 0.8631, 0.3738], ["As", 0.3706, 0.6358, 0.3704], ["As", 0.5985, 0.383, 0.3809], ["As", 0.8721, 0.1289, 0.3753], ["As", 0.6123, 0.863, 0.3834], ["As", 0.89, 0.6218, 0.3775], ["Ga", 0.9944, 0.242, 0.3322], ["In", 0.2511, 0.9997, 0.3396], ["Ga", 0.9937, 0.7416, 0.3326], ["In", 0.242, 0.4936, 0.3339], ["Ga", 0.5012, 0.2518, 0.3349], ["In", 0.7388, 0.9903, 0.3368], ["Ga", 0.503, 0.7538, 0.3347], ["In", 0.7463, 0.5, 0.3372], ["As", 0.1151, 0.125, 0.2933], ["As", 0.385, 0.375, 0.2933], ["As", 0.1151, 0.625, 0.2933], ["As", 0.385, 0.875, 0.2933], ["As", 0.6151, 0.125, 0.2933], ["As", 0.885, 0.375, 0.2933], ["As", 0.6151, 0.625, 0.2933], ["As", 0.885, 0.875, 0.2933], ["Ga", 0.0, 0.0, 0.2514], ["In", 0.25, 0.25, 0.2514], ["Ga", 0.0, 0.5, 0.2514], ["In", 0.25, 0.75, 0.2514], ["Ga", 0.5, 0.0, 0.2514], ["In", 0.75, 0.25, 0.2514], ["Ga", 0.5, 0.5, 0.2514], ["In", 0.75, 0.75, 0.2514], ["As", 0.1151, 0.375, 0.2095], ["As", 0.385, 0.125, 0.2095], ["As", 0.1151, 0.875, 0.2095], ["As", 0.385, 0.625, 0.2095], ["As", 0.6151, 0.375, 0.2095], ["As", 0.885, 0.125, 0.2095], ["As", 0.6151, 0.875, 0.2095], ["As", 0.885, 0.625, 0.2095], ["Ga", 0.0, 0.25, 0.1676], ["In", 0.25, 0.0, 0.1676], ["Ga", 0.0, 0.75, 0.1676], ["In", 0.25, 0.5, 0.1676], ["Ga", 0.5, 0.25, 0.1676], ["In", 0.75, 0.0, 0.1676], ["Ga", 0.5, 0.75, 0.1676], ["In", 0.75, 0.5, 0.1676], ["As", 0.1151, 0.125, 0.1257], ["As", 0.385, 0.375, 0.1257], ["As", 0.1151, 0.625, 0.1257], ["As", 0.385, 0.875, 0.1257], ["As", 0.6151, 0.125, 0.1257], ["As", 0.885, 0.375, 0.1257], ["As", 0.6151, 0.625, 0.1257], ["As", 0.885, 0.875, 0.1257], ["Ga", 0.0004, 0.0038, 0.0833], ["In", 0.2473, 0.2496, 0.0811], ["Ga", 0.0046, 0.4994, 0.0824], ["In", 0.2607, 0.737, 0.0849], ["Ga", 0.508, 0.998, 0.084], ["In", 0.7483, 0.2498, 0.0847], ["Ga", 0.5026, 0.501, 0.0851], ["In", 0.7512, 0.7502, 0.0843], ["As", 0.1155, 0.377, 0.0368], ["As", 0.3995, 0.1267, 0.0434], ["As", 0.1337, 0.8769, 0.0471], ["As", 0.3977, 0.6213, 0.0412], ["As", 0.6158, 0.3781, 0.0431], ["As", 0.88, 0.1329, 0.0406], ["As", 0.6367, 0.8903, 0.0407], ["As", 0.9003, 0.6437, 0.0425], ["Ga", 0.9827, 0.2617, 0.9949], ["In", 0.2872, 0.9808, 0.0046], ["Ga", 0.002, 0.8028, 0.0021], ["In", 0.2732, 0.4877, 0.9972], ["Ga", 0.4809, 0.2744, 0.0012], ["In", 0.773, 0.0061, 0.9899], ["Ga", 0.525, 0.7522, 0.0064], ["In", 0.7699, 0.4984, 0.0107], ["Si", 0.753, 0.7773, 0.76], ["O", 0.432, 0.8405, 0.734], ["O", 0.3199, 0.4541, 0.4344], ["O", 0.6851, 0.0641, 0.5668], ["O", 0.4168, 0.8501, 0.9808], ["O", 0.5878, 0.8373, 0.6883], ["O", 0.719, 0.98, 0.9364], ["O", 0.9886, 0.6394, 0.5368], ["Si", 0.7912, 0.2632, 0.8784], ["Si", 0.0385, 0.0347, 0.9577], ["Si", 0.4347, 0.9382, 0.506], ["O", 0.613, 0.8945, 0.611], ["O", 0.5464, 0.8448, 0.9176], ["O", 0.7778, 0.1347, 0.6969], ["O", 0.4211, 0.8546, 0.6425], ["O", 0.9752, 0.1577, 0.9559], ["O", 0.9184, 0.9446, 0.6687], ["O", 0.4117, 0.5744, 0.9281], ["O", 0.0997, 0.9939, 0.6316], ["O", 0.2397, 0.2114, 0.6981], ["O", 0.7056, 0.9082, 0.864], ["O", 0.7166, 0.4785, 0.7092], ["B", 0.6179, 0.0986, 0.7732], ["Si", 0.2647, 0.965, 0.8303], ["O", 0.2145, 0.2541, 0.5422], ["O", 0.8768, 0.5342, 0.6609], ["O", 0.5714, 0.2181, 0.9635], ["O", 0.2251, 0.4426, 0.5015], ["O", 0.2392, 0.1684, 0.6293], ["O", 0.6003, 0.4455, 0.4972], ["O", 0.1419, 0.5901, 0.7156], ["B", 0.1057, 0.2236, 0.5517], ["O", 0.2629, 0.77, 0.5421], ["O", 0.7678, 0.3066, 0.8355], ["O", 0.4821, 0.4126, 0.5602], ["B", 0.9365, 0.7136, 0.5132], ["O", 0.1802, 0.8924, 0.8579], ["O", 0.547, 0.4001, 0.9185], ["O", 0.7401, 0.3727, 0.6427], ["Si", 0.9613, 0.5832, 0.5778], ["Si", 0.4137, 0.5271, 0.5695], ["O", 0.2632, 0.7583, 0.685], ["Si", 0.638, 0.1247, 0.6939], ["O", 0.7655, 0.6393, 0.7594], ["O", 0.9205, 0.3667, 0.508], ["Si", 0.6378, 0.943, 0.9024], ["O", 0.2207, 0.6136, 0.9608], ["B", 0.7148, 0.7438, 0.5261], ["O", 0.3966, 0.6705, 0.7805], ["Si", 0.2676, 0.3083, 0.5038], ["Si", 0.8781, 0.4552, 0.9336], ["Si", 0.4187, 0.8634, 0.9343], ["Si", 0.9207, 0.0856, 0.8391], ["O", 0.6933, 0.4312, 0.7807], ["O", 0.0672, 0.116, 0.5453], ["Si", 0.7221, 0.9481, 0.8201], ["O", 0.0978, 0.9062, 0.551], ["Si", 0.1372, 0.1792, 0.8047], ["Si", 0.2085, 0.5634, 0.6166], ["O", 0.788, 0.2537, 0.4731], ["O", 0.0433, 0.7858, 0.7026], ["O", 0.1962, 0.0553, 0.804], ["O", 0.5533, 0.582, 0.7481], ["O", 0.6985, 0.8403, 0.5465], ["O", 0.8967, 0.3857, 0.4398], ["O", 0.8218, 0.7264, 0.5119], ["Si", 0.2307, 0.027, 0.6264], ["O", 0.3484, 0.044, 0.8558], ["B", 0.1941, 0.3586, 0.853], ["O", 0.2892, 0.0295, 0.6695], ["O", 0.3383, 0.8802, 0.8036], ["O", 0.1945, 0.5001, 0.6574], ["O", 0.5327, 0.4372, 0.6438], ["O", 0.4485, 0.4801, 0.7929], ["Si", 0.9001, 0.1966, 0.6878], ["O", 0.9098, 0.3949, 0.9743], ["O", 0.8843, 0.3316, 0.6944], ["O", 0.6308, 0.6684, 0.5165], ["O", 0.8701, 0.6628, 0.6002], ["O", 0.3787, 0.9949, 0.9274], ["Si", 0.908, 0.342, 0.5534], ["O", 0.1906, 0.2524, 0.8399], ["O", 0.3037, 0.9727, 0.5174], ["Si", 0.6123, 0.324, 0.6421], ["O", 0.621, 0.805, 0.7522], ["O", 0.9338, 0.1514, 0.6453], ["O", 0.4542, 0.6421, 0.6648], ["O", 0.0645, 0.9704, 0.9179], ["O", 0.8379, 0.7466, 0.6677], ["Si", 0.9969, 0.0003, 0.5516], ["O", 0.6011, 0.2454, 0.5312], ["Si", 0.6621, 0.323, 0.807], ["B", 0.2086, 0.5019, 0.8711], ["O", 0.9126, 0.9685, 0.5167], ["Si", 0.9665, 0.0214, 0.6342], ["Si", 0.3567, 0.7361, 0.6528], ["O", 0.3959, 0.5969, 0.5304], ["O", 0.4278, 0.8021, 0.4946], ["O", 0.9998, 0.7784, 0.4886], ["B", 0.1515, 0.4941, 0.6937], ["Si", 0.2296, 0.5196, 0.4636], ["Si", 0.5236, 0.354, 0.5212], ["O", 0.6168, 0.6067, 0.9018], ["Si", 0.6974, 0.6434, 0.9368], ["O", 0.9494, 0.9453, 0.9812], ["O", 0.8127, 0.05, 0.8141], ["O", 0.2234, 0.3964, 0.8897], ["O", 0.4394, 0.2086, 0.9019], ["B", 0.4648, 0.5804, 0.7737], ["O", 0.6735, 0.2309, 0.8985], ["O", 0.0022, 0.7719, 0.8874], ["Si", 0.3473, 0.7937, 0.7677], ["O", 0.61, 0.2438, 0.6049], ["Si", 0.6823, 0.5321, 0.7499], ["O", 0.8946, 0.4639, 0.5739], ["O", 0.2266, 0.6067, 0.8843], ["O", 0.5544, 0.0385, 0.8851], ["Si", 0.8109, 0.6411, 0.6412], ["O", 0.2164, 0.7739, 0.7537], ["Si", 0.5086, 0.5202, 0.9017], ["O", 0.2715, 0.6541, 0.4734], ["B", 0.2609, 0.1451, 0.668], ["Si", 0.0576, 0.8971, 0.8793], ["B", 0.8687, 0.3349, 0.4752], ["O", 0.032, 0.2995, 0.5673], ["O", 0.5507, 0.3547, 0.8324], ["O", 0.2788, 0.9573, 0.5907], ["O", 0.4977, 0.6037, 0.5953], ["O", 0.017, 0.1806, 0.7127], ["O", 0.7707, 0.8322, 0.8014], ["O", 0.9529, 0.5573, 0.9153], ["O", 0.0435, 0.9851, 0.4559], ["O", 0.3262, 0.7759, 0.9175], ["O", 0.1557, 0.2475, 0.7657], ["O", 0.6746, 0.6186, 0.64], ["O", 0.7273, 0.5931, 0.4538], ["O", 0.7599, 0.5199, 0.9493], ["O", 0.5777, 0.039, 0.6634], ["O", 0.1183, 0.3925, 0.7093], ["O", 0.8041, 0.2573, 0.564], ["O", 0.5063, 0.9507, 0.5452], ["Si", 0.3425, 0.7071, 0.5109], ["B", 0.545, 0.8283, 0.7246], ["Si", 0.6186, 0.5761, 0.4812], ["O", 0.0057, 0.7224, 0.9598], ["Si", 0.2918, 0.6426, 0.9237], ["O", 0.2747, 0.6854, 0.6194], ["O", 0.8774, 0.1569, 0.8758], ["Si", 0.6772, 0.2018, 0.5666], ["O", 0.157, 0.0576, 0.9781], ["O", 0.8541, 0.3644, 0.9013], ["Si", 0.626, 0.9389, 0.5674], ["O", 0.3669, 0.3533, 0.982], ["O", 0.8448, 0.8398, 0.7326], ["O", 0.5063, 0.6011, 0.4558], ["O", 0.2172, 0.2395, 0.4684], ["O", 0.5904, 0.2485, 0.6803], ["O", 0.2943, 0.4923, 0.5894], ["O", 0.407, 0.3105, 0.5009], ["Si", 0.1297, 0.2601, 0.7208], ["Si", 0.9152, 0.8284, 0.6933], ["O", 0.3294, 0.9076, 0.4183], ["O", 0.8587, 0.8886, 0.4424], ["O", 0.9233, 0.9968, 0.5909], ["O", 0.6149, 0.0076, 0.7979], ["O", 0.8041, 0.7211, 0.9234], ["O", 0.0825, 0.5757, 0.5991], ["O", 0.4583, 0.514, 0.8588], ["B", 0.4845, 0.4491, 0.828], ["Si", 0.425, 0.0753, 0.892], ["Si", 0.5472, 0.9086, 0.6512], ["Si", 0.1632, 0.7265, 0.7141], ["Si", 0.5439, 0.5743, 0.6375], ["Si", 0.943, 0.6967, 0.9208], ["O", 0.6373, 0.2084, 0.7839], ["O", 0.1107, 0.546, 0.4434], ["O", 0.9767, 0.9672, 0.8511], ["O", 0.5971, 0.0794, 0.7352], ["O", 0.6326, 0.678, 0.9754], ["Si", 0.5562, 0.263, 0.9205], ["O", 0.1752, 0.4635, 0.835], ["Si", 0.2346, 0.9036, 0.5503], ["O", 0.0037, 0.1627, 0.8133], ["Si", 0.9529, 0.9055, 0.4777], ["Si", 0.805, 0.4299, 0.6781], ["O", 0.4925, 0.0053, 0.4714]]}, "definitions": "The barrier for holes is the channel's valence edge less the insulator's, and that for electrons is the insulator's conduction edge less the channel's. By our own rule, the glass's valence edge passes over one filled level for every 20 anions, which in oxides usually puts it 0.2 to 0.7 eV under the highest, and with nitrogen can put it further. Its conduction edge passes over up to as many empty levels that are spread over fewer than ten atoms.", "run_times": ["r²SCAN and HSE06 on the channel's crystal in our DFT code (8 atoms): 279 s on 16 vCPUs (AMD EPYC).", "melt, quench and vibrations of the glass with PET-MAD, 6 runs (116 atoms): 1,017 to 2,958 s each on 4 vCPUs (AMD EPYC, Intel Xeon).", "r²SCAN relaxation of the glass in our DFT code, 6 runs (116 atoms): 87 to 425 s each on 16 vCPUs (AMD EPYC, Intel Xeon).", "levels of the glass in our DFT code, once with HSE06 and twice with dielectric-dependent PBE0, 6 runs (116 atoms): 215 to 599 s each on 16 vCPUs (AMD EPYC, Intel Xeon).", "melt and quench of the insulator on the channel with PET-MAD, 10 runs (274 atoms): 664 to 2,406 s each on 16 vCPUs (AMD EPYC, Intel Xeon).", "r²SCAN relaxation of the stack in our DFT code, 10 runs (274 atoms): 222 to 612 s each on 16 vCPUs (AMD EPYC, Intel Xeon)."]}